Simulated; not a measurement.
{"formula": "Sr6Te3Se2S", "space_group": "C2/m", "property": "effective masses", "method": {"name": "r²SCAN+rVV10 without spin–orbit coupling or phonons, as the bare bands' conductivity masses, averaged over each edge's carriers at 300 K", "program": "The DFT code and BoltzTraP2 26.3.1", "known_error": "In our tests against HSE06 with spin–orbit coupling, r²SCAN's mean masses were 8% off for the electrons of 12 semiconductors and 13% off for the holes of nine, which were mostly too light."}, "notes": ["A carrier's mass is the harmonic mean over directions.", "The distance to the next band is the least at one k-point, among the states within 0.1 eV of the edge.", "Spin–orbit coupling on its heavy atoms can change the masses markedly.", "Coordinates of k are in the reciprocal axes of the conventional cell.", "The remaining notes are on the crystal's structure and ground state.", "The gap in r²SCAN+rVV10 is typically 20 to 30% too narrow, by our tests.", "With spin–orbit coupling a gap in r²SCAN+rVV10 is usually too narrow, so it needn't be nearer the real one than the gap without."], "values": {"electron_mass_mₑ": 0.38, "electron_masses_by_direction_mₑ": {"along [10−1]": 0.39, "across that direction": 0.38}, "electron_density_of_states_mass_mₑ": 0.94, "effective_density_of_conduction_states_at_300_K_per_cm3": 2.3e+19, "conduction_bottom_at": "zone-boundary point k = (1, 0, 0)", "distance_to_the_next_conduction_band_eV": 0.54, "hole_mass_mₑ": 0.71, "hole_masses_by_direction_mₑ": {"along b": 0.6, "at 23° from [101]": 0.61, "at 18° from [10−1]": 1.1}, "hole_density_of_states_mass_mₑ": 1.1, "effective_density_of_valence_states_at_300_K_per_cm3": 2.8e+19, "valence_top_at": "Γ", "distance_to_the_next_valence_band_eV": 0.0}, "structure": {"cell": {"a": 19.791, "b": 4.529, "c": 9.09, "beta": 103.54}, "sites": [["Sr", "4i", 0.1604, 0, 0.5901], ["Sr", "4i", 0.1699, 0, 0.0749], ["Sr", "4i", 0.4973, 0, 0.2646], ["Te", "2a", 0, 0, 0], ["Te", "4i", 0.3326, 0, 0.6657], ["Se", "4i", 0.334, 0, 0.1679], ["S", "2c", 0, 0, 0.5]], "relaxed_in": "r²SCAN+rVV10", "starting_structure": "a calculated one from the Alexandria database"}, "ground_state": {"method": "r²SCAN+rVV10", "program": "dft", "energy_above_hull_meV_per_atom": 27, "magnetic_order": "none"}, "notes_on_the_results": {"notes": ["Two bands meet at the valence top, to within 5 meV."]}, "run_times": {"this_property": ["r²SCAN+rVV10 single point with band energies, 6 runs (12 atoms, 24 k-points): from 7 s (bands at 40 k-points) to 25 s (bands at 258 k-points) on 16 vCPUs (AMD EPYC), summing to 1.9 min.", "BoltzTraP2, band interpolation and Boltzmann transport (12 atoms, 6 bands, 783 irreducible k-points): 33 s on 4 vCPUs (AMD EPYC).", "Together these used 33 vCPU-minutes."]}}